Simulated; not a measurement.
{"material": "amorphous SiO₂/largely crystalline HfO₂ with an oxide layer of 75% Sr and 25% Lu", "family": "dipole layers between amorphous silica and largely crystalline hafnia", "design": {"dopant": "Sr", "codopant": "Lu", "share": 25}, "added_cations_1e14_per_cm2": {"Lu": 1.81, "Sr": 5.44}, "method": "Learned potentials made this structure. NEP89 quenched the two films, and PET-MAD relaxed them, and then, with every mass set to 25 u, melted the middle of the stack at 5000 K, held it at 3200 K for 4.5 ps, cooled it to 1400 K in 9 ps and then to 100 K, and relaxed it. r²SCAN at 500 eV (PAW, Γ point, dipole correction) then relaxed it for up to 12 steps, towards 0.12 eV/Å. Atoms tagged 0 stayed where the potentials put them, and those tagged 2 moved as one body. The undoped stacks' and crystalline oxides' values were calculated beforehand in the DFT code, with the same PAW files. A threshold shift is the vacuum step of a blank, which is the same stack with a layer of HfO₂, less this stack's.", "check_against_measurements": "This method missed its check: for six elements, differences between mean shifts were 0.32 V off, where 0.25 was allowed and predicting no change gives 0.44. That supports a large change's direction, and not its size. The other quantities are unchecked. No measured shift was compared for Lu. Measured with Sr alone, in other stacks: the most negative of five caps of unknown dose (Kirsch et al., Applied Physics Letters, 2008), whose shifts were 0.25 to 0.6 V in size (Sivasubramani et al., VLSI Symposium 2007).", "limits": "There is no silicon channel, gate metal or fixed charge, and the layer was put at the interface by hand. The potentials have no explicit long-range electrostatics. PET-MAD's energies favour large dipoles more than r²SCAN's do, so it probably exaggerates differences between layers. The slab's free faces can set its gap. The melt's height is fixed by an assumed volume for each oxide, which the added thickness mostly repeats.", "note": "This is one small glass. Its step scatters from glass to glass by 0.6 to 1.2 V, depending on the layer, so only the mean of many is a prediction. A state's shares are as the DFT code divides it among the atoms, and another division would give other shares.", "zero_of_the_shifts": "The blank only adds HfO₂ to HfO₂, which should shift nothing, yet its vacuum step lies 0.26 ± 0.05 V from that of the stack with no layer, for an unknown cause. So the zero of these shifts is unsure by about that much, and those from the blank were mostly more negative than the measured ones.", "threshold_shift_of_all_cells_V": {"mean": -1.041, "standard_error": 0.085, "cells": 128, "mean_from_the_stack_with_no_layer": -0.776}, "r2SCAN": {"vacuum_step_hafnia_less_silica_eV": 0.719, "slab_gap_eV": 3.125, "highest_filled_state_shares": {"Si": 0.0, "O": 0.92, "Hf": 0.04, "Sr": 0.01, "Lu": 0.02}, "lowest_empty_state_shares": {"Si": 0.23, "O": 0.72, "Hf": 0.0, "Sr": 0.05, "Lu": 0.0}, "threshold_shift_V": -2.811, "largest_force_left_eV_per_angstrom": 0.094, "dopants": {"Lu": {"effective_coordination_number": 5.25, "oxygen_bond_angstrom": 2.223, "share_of_its_oxygens_on_Si": 0.36, "share_of_its_oxygens_on_Hf": 0.64}, "Sr": {"effective_coordination_number": 5.09, "oxygen_bond_angstrom": 2.518, "share_of_its_oxygens_on_Si": 0.68, "share_of_its_oxygens_on_Hf": 0.4}}, "Si_O_Si_bridges": 41, "oxygens_on_one_Si": 14, "O_O_bonds": 0}, "structure_from_the_learned_potentials": {"cell_angstrom": [10.5, 10.5, 29.0], "elements": "Si O Si Si Si O O O O Si O O Si O O O O O Si O O Si O O Si Si O Si O Si O O O O Si O O Si O Si O O O Si Si O Si Si Si O Si O O O Si O O O O O O O O Si O O O O O Si O O O Hf Hf Hf Hf Hf Hf O Hf O Hf O O O O O Hf Hf O O O O Hf O O O Hf O O O O O Hf O O O O Hf Hf Hf Hf O O O O O O O O Hf O Hf O O O Hf O O O O Hf O O O O Hf O Hf O O Hf O Sr O Lu O Lu O Sr O Sr Sr Sr Sr O O O O O", "tags": "11110110001110111110001100100110001001000111100100111100011001000011011112122121111121212221122221111212121121221211221111211221112211222222122211111111111111111", "positions_angstrom": [[8.517, 8.653, 12.35], [7.06, 8.841, 12.94], [5.555, 6.537, 11.162], [2.686, 7.94, 9.338], [8.864, 7.868, 6.392], [9.288, 10.067, 12.072], [1.982, 7.646, 10.782], [5.533, 2.681, 6.73], [7.373, 4.471, 6.09], [2.384, 2.802, 8.945], [4.294, 7.318, 11.796], [9.3, 3.824, 10.409], [6.01, 4.668, 13.457], [10.433, 10.126, 8.621], [2.574, 0.386, 16.819], [8.676, 1.099, 9.852], [8.675, 8.091, 10.697], [3.283, 1.688, 9.718], [7.809, 7.429, 9.483], [9.747, 3.645, 5.441], [7.304, 3.575, 8.534], [9.928, 2.061, 5.821], [5.433, 5.177, 14.851], [1.965, 6.757, 13.203], [4.35, 5.27, 8.85], [6.373, 3.944, 7.24], [3.358, 9.411, 9.415], [0.784, 9.171, 7.608], [3.167, 4.187, 8.73], [3.165, 1.537, 15.815], [1.938, 2.521, 15.5], [6.188, 0.344, 5.711], [8.029, 0.079, 7.556], [1.421, 7.861, 8.294], [0.248, 3.258, 11.074], [2.064, 2.247, 7.482], [4.922, 0.519, 8.064], [7.982, 2.469, 13.788], [10.311, 8.581, 6.471], [8.949, 4.845, 6.222], [3.718, 6.763, 8.929], [2.804, 9.282, 12.747], [9.407, 7.712, 13.304], [8.611, 4.452, 9.097], [4.214, 0.311, 9.528], [1.906, 10.106, 6.925], [2.13, 1.106, 6.349], [9.078, 1.001, 11.45], [5.07, 1.144, 6.563], [5.334, 5.141, 7.581], [2.383, 9.829, 14.264], [5.226, 0.419, 10.742], [3.359, 0.648, 14.385], [8.11, 5.849, 9.684], [7.746, 10.481, 5.951], [3.649, 1.097, 5.765], [9.071, 6.394, 5.717], [9.445, 2.35, 14.349], [4.955, 3.678, 12.736], [9.815, 1.931, 7.45], [0.899, 1.515, 5.35], [6.827, 1.662, 14.564], [9.45, 4.824, 7.779], [9.256, 0.728, 8.389], [8.181, 7.773, 7.877], [7.981, 8.925, 5.511], [5.154, 5.163, 10.257], [7.85, 1.775, 12.213], [8.751, 1.072, 5.233], [2.778, 7.725, 12.249], [6.267, 7.516, 10.032], [1.033, 3.108, 9.678], [1.853, 6.67, 20.14], [7.103, 9.083, 23.337], [1.879, 5.516, 18.028], [8.853, 6.499, 22.238], [5.35, 1.247, 22.236], [3.556, 3.586, 20.042], [5.351, 6.496, 22.24], [0.099, 4.182, 17.829], [7.139, 2.525, 19.446], [8.731, 3.828, 19.495], [6.482, 1.257, 16.554], [0.228, 1.436, 18.045], [1.85, 10.378, 23.707], [4.57, 2.121, 16.284], [0.106, 5.09, 21.759], [2.042, 1.634, 20.03], [0.102, 9.086, 23.338], [1.851, 6.497, 22.243], [0.098, 10.34, 21.754], [1.758, 9.19, 20.126], [6.992, 5.877, 18.744], [3.599, 10.335, 21.752], [0.102, 3.834, 23.34], [7.102, 2.36, 21.948], [1.849, 2.684, 23.764], [6.877, 0.736, 18.539], [8.975, 5.43, 18.147], [7.698, 8.658, 17.905], [8.901, 1.388, 20.02], [8.853, 7.935, 23.765], [8.548, 0.555, 16.515], [5.351, 10.376, 23.709], [7.248, 7.663, 19.569], [0.102, 7.616, 21.948], [8.881, 9.024, 20.065], [5.611, 9.986, 15.979], [8.849, 10.376, 23.713], [3.42, 8.047, 19.774], [8.853, 1.248, 22.238], [3.602, 9.083, 23.336], [0.1, 7.999, 19.675], [1.851, 7.937, 23.767], [5.245, 2.446, 20.133], [3.921, 4.678, 18.453], [7.103, 10.333, 21.752], [3.601, 7.61, 21.951], [5.299, 7.374, 20.175], [9.003, 6.575, 20.06], [1.956, 5.542, 16.113], [4.182, 8.786, 16.811], [0.101, 2.368, 21.945], [1.845, 0.133, 18.697], [8.085, 5.755, 16.433], [7.102, 7.61, 21.949], [8.848, 5.126, 23.71], [8.793, 10.36, 18.465], [2.942, 8.632, 15.222], [0.194, 9.441, 18.156], [5.352, 2.684, 23.762], [3.598, 5.083, 21.756], [0.051, 2.894, 19.422], [6.783, 3.135, 17.56], [7.099, 5.084, 21.754], [3.6, 2.361, 21.949], [5.349, 5.125, 23.712], [3.6, 3.832, 23.34], [8.853, 2.684, 23.766], [1.849, 1.249, 22.234], [3.853, 9.688, 18.659], [5.352, 7.935, 23.763], [7.102, 3.832, 23.338], [1.851, 5.127, 23.719], [2.723, 4.461, 14.128], [0.904, 4.24, 12.101], [0.047, 1.312, 15.764], [6.398, 5.923, 12.375], [5.862, 5.184, 17.018], [0.102, 6.765, 18.003], [7.327, 7.962, 15.539], [2.908, 7.399, 17.937], [10.452, 6.358, 11.696], [5.462, 0.024, 13.194], [5.966, 2.745, 10.82], [0.707, 7.481, 15.474], [7.509, 3.993, 13.511], [0.853, 10.103, 14.631], [5.374, 7.283, 16.753], [10.465, 1.783, 11.64], [1.684, 4.081, 19.712]]}, "structure_after_r2SCAN": {"cell_angstrom": [10.5, 10.5, 29.0], "elements": "Si O Si Si Si O O O O Si O O Si O O O O O Si O O Si O O Si Si O Si O Si O O O O Si O O Si O Si O O O Si Si O Si Si Si O Si O O O Si O O O O O O O O Si O O O O O Si O O O Hf Hf Hf Hf Hf Hf O Hf O Hf O O O O O Hf Hf O O O O Hf O O O Hf O O O O O Hf O O O O Hf Hf Hf Hf O O O O O O O O Hf O Hf O O O Hf O O O O Hf O O O O Hf O Hf O O Hf O Sr O Lu O Lu O Sr O Sr Sr Sr Sr O O O O O", "tags": "11110110001110111110001100100110001001000111100100111100011001000011011112122121111121212221122221111212121121221211221111211221112211222222122211111111111111111", "positions_angstrom": [[8.516, 8.651, 12.29], [7.035, 8.835, 12.798], [5.553, 6.557, 11.13], [2.677, 7.927, 9.335], [8.864, 7.868, 6.392], [9.3, 10.056, 12.024], [1.944, 7.575, 10.737], [5.533, 2.681, 6.73], [7.373, 4.471, 6.09], [2.384, 2.802, 8.945], [4.27, 7.308, 11.745], [9.314, 3.837, 10.404], [6.035, 4.654, 13.352], [10.433, 10.126, 8.621], [2.623, 0.329, 16.616], [8.668, 1.11, 9.831], [8.706, 8.066, 10.659], [3.272, 1.676, 9.709], [7.804, 7.424, 9.473], [9.747, 3.645, 5.441], [7.304, 3.575, 8.534], [9.928, 2.061, 5.821], [5.405, 5.104, 14.735], [1.951, 6.732, 13.152], [4.35, 5.27, 8.85], [6.373, 3.944, 7.24], [3.338, 9.404, 9.4], [0.784, 9.171, 7.608], [3.167, 4.187, 8.73], [3.184, 1.512, 15.642], [1.96, 2.507, 15.365], [6.188, 0.344, 5.711], [8.029, 0.079, 7.556], [1.421, 7.861, 8.294], [0.267, 3.242, 11.049], [2.064, 2.247, 7.482], [4.922, 0.519, 8.064], [8.023, 2.521, 13.7], [10.311, 8.581, 6.471], [8.949, 4.845, 6.222], [3.718, 6.763, 8.929], [2.719, 9.283, 12.571], [9.368, 7.722, 13.286], [8.61, 4.453, 9.101], [4.201, 0.295, 9.527], [1.906, 10.106, 6.925], [2.13, 1.106, 6.349], [9.106, 0.996, 11.422], [5.07, 1.144, 6.563], [5.334, 5.141, 7.581], [2.369, 9.835, 14.098], [5.232, 0.396, 10.717], [3.332, 0.664, 14.18], [8.074, 5.84, 9.661], [7.746, 10.481, 5.951], [3.649, 1.097, 5.765], [9.071, 6.394, 5.717], [9.498, 2.423, 14.224], [5.016, 3.656, 12.596], [9.815, 1.931, 7.45], [0.899, 1.515, 5.35], [6.866, 1.722, 14.461], [9.45, 4.824, 7.779], [9.256, 0.728, 8.389], [8.181, 7.773, 7.877], [7.981, 8.925, 5.511], [5.175, 5.169, 10.234], [7.891, 1.796, 12.149], [8.751, 1.072, 5.233], [2.747, 7.7, 12.193], [6.262, 7.536, 9.998], [1.014, 3.113, 9.632], [1.909, 6.592, 19.901], [7.154, 8.988, 23.102], [1.919, 5.438, 17.859], [8.904, 6.404, 22.003], [5.402, 1.152, 22.0], [3.618, 3.516, 19.836], [5.402, 6.402, 22.004], [0.158, 4.091, 17.641], [7.202, 2.458, 19.286], [8.786, 3.754, 19.299], [6.514, 1.216, 16.422], [0.255, 1.341, 17.866], [1.901, 10.283, 23.472], [4.596, 2.076, 16.105], [0.157, 4.996, 21.524], [2.076, 1.542, 19.804], [0.153, 8.991, 23.103], [1.902, 6.402, 22.008], [0.15, 10.245, 21.519], [1.799, 9.122, 19.902], [7.041, 5.82, 18.555], [3.651, 10.24, 21.516], [0.153, 3.739, 23.105], [7.154, 2.266, 21.713], [1.9, 2.589, 23.528], [6.933, 0.675, 18.364], [9.017, 5.345, 17.945], [7.736, 8.603, 17.698], [8.962, 1.318, 19.811], [8.904, 7.84, 23.53], [8.573, 0.507, 16.317], [5.402, 10.281, 23.473], [7.293, 7.608, 19.367], [0.154, 7.521, 21.713], [8.937, 8.968, 19.845], [5.639, 9.962, 15.761], [8.901, 10.282, 23.477], [3.472, 7.995, 19.563], [8.904, 1.153, 22.002], [3.653, 8.989, 23.101], [0.149, 7.924, 19.466], [1.903, 7.842, 23.531], [5.298, 2.385, 19.912], [3.971, 4.642, 18.256], [7.155, 10.239, 21.517], [3.652, 7.515, 21.715], [5.347, 7.32, 19.94], [9.055, 6.51, 19.83], [1.985, 5.516, 15.947], [4.223, 8.733, 16.61], [0.152, 2.273, 21.71], [1.883, 0.048, 18.484], [8.125, 5.689, 16.236], [7.154, 7.515, 21.714], [8.9, 5.031, 23.474], [8.852, 10.294, 18.268], [2.984, 8.634, 15.011], [0.238, 9.34, 17.903], [5.403, 2.589, 23.527], [3.649, 4.988, 21.521], [0.103, 2.815, 19.238], [6.811, 3.083, 17.4], [7.15, 4.989, 21.519], [3.652, 2.266, 21.713], [5.401, 5.03, 23.477], [3.652, 3.737, 23.104], [8.904, 2.59, 23.53], [1.9, 1.154, 21.999], [3.919, 9.63, 18.453], [5.403, 7.84, 23.528], [7.153, 3.737, 23.102], [1.903, 5.032, 23.484], [2.786, 4.436, 14.037], [0.954, 4.208, 12.061], [0.062, 1.301, 15.627], [6.405, 5.961, 12.338], [5.873, 5.127, 16.886], [0.145, 6.675, 17.805], [7.393, 7.901, 15.37], [2.928, 7.377, 17.711], [10.426, 6.298, 11.773], [5.5, 0.05, 13.191], [6.011, 2.688, 10.751], [0.756, 7.511, 15.474], [7.557, 4.038, 13.386], [0.845, 10.096, 14.489], [5.41, 7.237, 16.546], [10.51, 1.75, 11.573], [1.75, 3.99, 19.509]]}, "run_times": ["melt and quench of 2 cells with the learned potential PET-MAD, 64 runs (161 atoms): 2,335 to 5,266 s each on 4 vCPUs (AMD EPYC, Intel Xeon).", "r²SCAN relaxation, 128 runs (161 atoms): 110 to 1,275 s each on 16 vCPUs (AMD EPYC, Intel Xeon).", "HSE06 single point, 4 runs (161 atoms): 382 to 676 s each on 16 vCPUs (AMD EPYC)."]}